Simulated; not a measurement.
{"formula": "Sb5(PO4)6", "space_group": "P1", "property": "effective masses", "method": {"name": "r²SCAN without spin–orbit coupling or phonons, as the bare bands' conductivity masses, averaged over each edge's carriers at 300 K", "program": "The DFT code and BoltzTraP2 26.3.1"}, "notes": ["A carrier's mass is the harmonic mean over directions.", "The distance to the next band is the least at one k-point, among the states within 0.1 eV of the edge.", "A density-of-states mass is that of one band with both spins which would hold as many carriers.", "The moments are held in their order, which a real crystal may have lost at 300 K. Another order, even of nearly the same energy, can halve or double a heavy mass.", "Coordinates of k are in the reciprocal axes of the conventional cell.", "The remaining notes are on the crystal's structure and ground state.", "r²SCAN can choose the wrong magnetic order, or give one to a crystal that really has none."], "caution": "Some of these results are doubtful; see the notes after them.", "structure": {"cell": {"a": 8.507, "b": 8.818, "c": 8.67, "alpha": 103.29, "beta": 110.03, "gamma": 112.33}, "sites": [["Sb", "1a", 0, 0, 0], ["Sb", "1a", 0.0919, 0.5744, 0.0396], ["Sb", "1a", 0.4088, 0.2633, 0.6202], ["Sb", "1a", 0.6214, 0.8332, 0.4377], ["Sb", "1a", 0.766, 0.4227, 0.2605], ["P", "1a", 0.1559, 0.3938, 0.3639], ["P", "1a", 0.3154, 0.3534, 0.9738], ["P", "1a", 0.4332, 0.0523, 0.2452], ["P", "1a", 0.7142, 0.1305, 0.7838], ["P", "1a", 0.8235, 0.5779, 0.6829], ["P", "1a", 0.9674, 0.8877, 0.3501], ["O", "1a", 0.1459, 1.0639, 0.5116], ["O", "1a", 0.1268, 0.1729, 0.8962], ["O", "1a", 0.2335, 0.5348, 0.2958], ["O", "1a", 0.0664, 0.202, 0.2224], ["O", "1a", 0.2683, 0.5075, 0.9802], ["O", "1a", 0.2497, 0.9804, 0.0681], ["O", "1a", 0.3279, 0.4222, 0.5344], ["O", "1a", 0.4196, 0.1622, 0.4002], ["O", "1a", 0.4031, 0.3512, 0.8438], ["O", "1a", 0.4306, 0.8804, 0.2691], ["O", "1a", 0.4655, 0.3974, 0.1581], ["O", "1a", 0.5158, 0.1228, 0.7254], ["O", "1a", 0.6153, 0.1589, 0.2382], ["O", "1a", 0.6732, 0.4696, 0.7375], ["O", "1a", 0.7137, -0.0114, 0.8559], ["O", "1a", 0.7339, 0.4895, 0.479], ["O", "1a", 0.7419, 0.0903, 0.6132], ["O", "1a", 0.792, 0.916, 0.3314], ["O", "1a", 0.8774, 0.3157, 0.9301], ["O", "1a", 0.8617, 0.7725, 0.7402], ["O", "1a", 0.9516, 0.7307, 0.3978], ["O", "1a", 0.9709, 0.8569, 0.1702], ["O", "1a", 1.0045, 0.5695, 0.7793], ["O", "1a", 1.0078, 0.4085, 0.4188]], "relaxed_in": "r²SCAN", "starting_structure": "a calculated one from the Materials Project"}, "values": {"electron_mass_mₑ": 17, "electron_masses_by_direction_mₑ": {"at 4° from the normal to the ab plane": 11, "at 8° from [110]": 21, "at 6° from [1−10]": 30}, "electron_density_of_states_mass_mₑ": 6.5, "effective_density_of_conduction_states_at_300_K_per_cm3": 4.1e+20, "conduction_bottom_at": "near k = (0.19, −0.22, 0.1)", "distance_to_the_next_conduction_band_of_its_spin_eV": 1.73, "distance_to_the_conduction_bottom_of_the_other_spin_eV": 1.76, "hole_mass_mₑ": 26, "hole_masses_by_direction_mₑ": {"at 4° from the normal to the ab plane": 15, "at 5° from [110]": 40, "at 8° from [1−10]": 48}, "hole_density_of_states_mass_mₑ": 9.6, "effective_density_of_valence_states_at_300_K_per_cm3": 7.4e+20, "valence_top_at": "zone-boundary point k = (−0.5, 0.5, 0.5)", "distance_to_the_next_valence_band_of_its_spin_eV": 0.85, "distance_to_the_valence_top_of_the_other_spin_eV": 0.91}, "ground_state": {"method": "r²SCAN", "program": "dft", "energy_above_hull_meV_per_atom": 65, "magnetic_order": "ferromagnetic", "kind_of_order_is_decided_in_this_method": false}, "notes_on_the_results": {"notes": ["The gap of these bands, 0.66 eV, is well under HSE06's, 1.41, so their edges may be other states than the real ones, or have other shapes.", "The remaining notes are on the crystal's structure and ground state.", "The crystal's relaxation moved far from the starting structure.", "The magnetic order is undecided, since the lowest states are too close to rank with confidence. The spins lie 8.5 Å or more apart and hardly couple, so they would be paramagnetic at all but the lowest temperatures.", "The gap depends on the order: in r²SCAN and on the same k-points, another state, with opposed spins and no net moment, has a gap that is 0.05 eV wider.", "Where a spin is spread over several atoms, as here, the gap in r²SCAN was typically about half of HSE06's in our tests.", "By the formula's charges, its Sb has a partly filled s shell, so in the real crystal those ions may split into two valences, and have no moments. In our tests the lowest forms of BaBiO₃, SrBiO₃ and BiO₂ had two Bi sites and no moments."], "on_the_method": {"known_error": "We have no test on magnets or on bands as narrow as its electrons' and holes', whose masses depend strongly on the functional, and whose real carriers often hop as small polarons."}}, "run_times": {"this_property": ["r²SCAN single point with band energies, 5 runs (35 atoms, 96 k-points, spin-polarised): from 75 s (bands at 2 k-points) to 6.0 min (bands at 320 k-points) on 16 vCPUs (AMD EPYC), summing to 20 min.", "BoltzTraP2, band interpolation and Boltzmann transport (35 atoms, 2 bands, 247 irreducible k-points): 2 s on 4 vCPUs (Intel Xeon).", "Together these used 5.2 vCPU-hours."]}}